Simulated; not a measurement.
{"formula": "Ba(OH)2", "space_group": "P2_1/c", "property": "Seebeck coefficient against doping and temperature", "of": {"carriers": "holes"}, "method": {"name": "Boltzmann equation at a constant relaxation time, on r²SCAN's bands with spin–orbit coupling", "program": "The DFT code and BoltzTraP2 26.3.1", "known_error": "In our only tests with gaps over 1 eV in r²SCAN, on three oxides and TiCoSb, whose gaps reach 2.2 eV, it fell short of all 14 measured coefficients, typically by a third. Our checks add no k-points between the lines that a note describes, so a value can occasionally be off by several times what they show, above all where many bands cross near an edge, as in a supercell."}, "notes": ["Each mass is that of one parabolic band with as many holes and the same conductivity or Seebeck coefficient.", "The values without an axis are for grains of all orientations side by side. In so low a symmetry the axes are the conductivity's principal ones, which are found anew at each doping and temperature.", "While one sign of carrier conducts, the coefficient depends on how the relaxation time changes with energy, and not on its length. The second set of values has scattering in proportion to the density of states, which in doped crystals missed measurements by more, nearly always falling short, and sometimes had the wrong sign.", "Doping only moves the Fermi level in the static crystal's bands, which is crude at 10²¹ per cm³. Phonon drag and polarons are left out, and whether the crystal can be so doped or so heated isn't calculated.", "The remaining notes are on the crystal's structure and ground state.", "The gap in r²SCAN is typically 20 to 30% too narrow, by our tests."], "caution": "Some of these results are doubtful; see the notes after them.", "structure": {"cell": {"a": 6.774, "b": 7.875, "c": 11.023, "beta": 122.29}, "sites": [["Ba", "4e", 0.0362, 0.0508, 0.3186], ["Ba", "4e", 0.3551, 0.643, 0.6041], ["O", "4e", 0.1131, 0.1567, 0.105], ["O", "4e", 0.2654, 0.1378, 0.9148], ["O", "4e", 0.2963, 0.5078, 0.1199], ["O", "4e", 0.3101, 0.7017, 0.8394], ["H", "4e", 0.1825, 0.231, 0.6213], ["H", "4e", 0.1979, 0.1485, 0.9741], ["H", "4e", 0.4275, 0.0364, 0.6169], ["H", "4e", 0.457, 0.7408, 0.403]], "relaxed_in": "r²SCAN", "starting_structure": "a measured one, of the deuterated compound, from the Crystallography Open Database"}, "values": {"net_doping_per_cm3": [1e+18, 1e+19, 1e+20, 1e+21], "seebeck_coefficient_microvolt_per_K": {"300 K": [670, 473, 279, 109], "600 K": [781, 582, 385, 196], "900 K": [841, 643, 445, 251]}, "seebeck_coefficient_with_scattering_by_density_of_states_microvolt_per_K": {"300 K": [595, 397, 202, 26], "600 K": [706, 508, 310, 118], "900 K": [770, 572, 373, 178]}, "seebeck_coefficient_by_axis_microvolt_per_K": {"best conducting": {"300 K": [652, 454, 259, 82], "600 K": [757, 559, 361, 172], "900 K": [821, 622, 424, 231]}, "second": {"300 K": [700, 501, 307, 127], "600 K": [779, 580, 382, 186], "900 K": [826, 628, 429, 232]}, "third": {"300 K": [700, 503, 314, 187], "600 K": [865, 667, 470, 281], "900 K": [908, 709, 511, 314]}}, "conductivity_over_relaxation_time_1e18_per_ohm_m_s": {"300 K": [0.0047, 0.047, 0.44, 2.9], "600 K": [0.0019, 0.019, 0.19, 1.6], "900 K": [0.0011, 0.011, 0.11, 1.0]}, "conductivity_over_relaxation_time_by_axis_1e18_per_ohm_m_s": {"best conducting": {"300 K": [0.0086, 0.085, 0.79, 4.5], "600 K": [0.0029, 0.029, 0.28, 2.2], "900 K": [0.0016, 0.016, 0.15, 1.4]}, "second": {"300 K": [0.0043, 0.043, 0.41, 3.2], "600 K": [0.0019, 0.019, 0.19, 1.6], "900 K": [0.0011, 0.011, 0.11, 0.99]}, "third": {"300 K": [0.0012, 0.012, 0.12, 0.85], "600 K": [0.00085, 0.0085, 0.085, 0.81], "900 K": [0.00073, 0.0073, 0.073, 0.72]}}, "fermi_level_below_the_valence_band_top_eV": {"300 K": [-0.15, -0.09, -0.02, 0.05], "600 K": [-0.37, -0.25, -0.13, -0.01], "900 K": [-0.62, -0.45, -0.27, -0.08]}, "conductivity_mass_in_electron_masses": {"300 K": [6.0, 6.0, 6.4, 9.8], "600 K": [15, 15, 15, 18], "900 K": [25, 25, 25, 27]}, "seebeck_mass_in_electron_masses": {"300 K": [3.9, 3.9, 4.0, 4.0], "600 K": [4.6, 4.6, 4.6, 4.6], "900 K": [4.9, 4.9, 4.9, 4.9]}, "highest_power_factor_over_relaxation_time_1e10_W_per_m_K2_s": {"300 K": 4.4, "600 K": 6.0, "900 K": 6.5}, "doping_at_that_power_factor_per_cm3": {"300 K": 4e+20, "600 K": 1e+21, "900 K": 1e+21}, "seebeck_coefficient_at_that_power_factor_microvolt_per_K": {"300 K": 180, "600 K": 196, "900 K": 251}, "gap_of_these_bands_eV": 5.31}, "ground_state": {"method": "r²SCAN", "program": "dft", "energy_above_hull_meV_per_atom": 0, "magnetic_order": "none"}, "notes_on_the_results": {"notes": ["The holes are so heavy that they may hop rather than move in bands, which the calculation assumes.", "The bands have a gap of 5.31 eV, against a gap of 5.31 eV without spin–orbit coupling.", "Within 0.3 eV of their top, the valence bands have maxima at Γ (one valley), at Γ (one valley, 0.12 eV lower), at the zone-boundary point k = (0.5, 0.5, −0.5) (one valley, 0.19 eV lower), at the zone-boundary point k = (0.5, 0, −0.5) (one valley, shared by 2 bands, 0.20 eV lower) and further off at other points. Here k is in the reciprocal axes of the conventional cell. Valleys with a barrier of under 15 meV between them count as one. Where two bands cross, the interpolation can make the crossing look like a valley.", "The sums count the calculated bands' states within 1.2 eV of the band edges, with BoltzTraP2's limit on the Fermi function's argument (fd._FD_XMAX) set to 60. For the second set, our script finds the mean squared velocity at each energy in bins of 0.005 meV, on up to eight randomly shifted k-meshes.", "BoltzTraP2 interpolated the bands from 561 k-points that symmetry leaves distinct, and misses further points near the edges by about 1 meV. The crystal's lattice planes lie up to 9.3 Å apart, so each k-point near a band edge was put on a line of 16 across the zone, at right angles to those planes. As a check, the sums were repeated with lines of half as many, and with a Fourier series that is smoother from one line to the next, each time with other random shifts. That changes the given tables of Seebeck coefficients and conductivities by 3% or less, with a coefficient's size taken as at least 86 μV/K and at most 500.", "The highest power factor is sought among the dopings of 10¹⁷ to 10²¹ per cm³ that give the coefficient the carriers' own sign, and leave the Fermi level within 0.5 eV of the gap. At 600 and 900 K it is still rising at one of those limits."]}, "run_times": {"this_property": ["r²SCAN+SOC single point with band energies, 3 runs (40 atoms, 24 k-points): from 28 s (bands at 28 k-points) to 61 s (bands at 66 k-points) on 16 vCPUs (AMD EPYC), summing to 2.2 min.", "r²SCAN+SOC single point with band energies, 3 runs (40 atoms, 24 k-points): from 4.0 min (bands at 152 k-points) to 6.2 min (bands at 151 k-points) on 16 vCPUs (Intel Xeon), summing to 15 min.", "BoltzTraP2, band interpolation and Boltzmann transport, 3 runs (40 atoms, 36 bands): from 29 s to 33 s (both of those: 561 irreducible k-points) on 4 vCPUs (AMD EPYC), summing to 93 s.", "BoltzTraP2, band interpolation and search for valleys (40 atoms, 36 bands, 112 irreducible k-points): 3 s on 4 vCPUs (AMD EPYC).", "Together these used 4.7 vCPU-hours."]}}